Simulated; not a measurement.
{"film": "Ir", "face": "Ir(111)", "precursor": "Ir(acac)(CO)2", "co_reactants": ["O2", "NH3"], "abbreviations": {"Hacac": "acetylacetone (enol), C5H8O2", "acac": "acetylacetonate, C5H7O2"}, "about": "A calculated cycle of thermal atomic layer deposition (ALD), in growth on one face of the film itself, so it says nothing of nucleation on another material. Its values are calculated, and use a measurement only where they say so. The precursor and the process may never have been tried, and volatility wasn't calculated. * marks an adsorbed species, (g) a gas and (s) a solid. Formulas show which atoms are joined, and no multiple bonds.", "caveat": "In rev-vdW-DF2's tests of this slab with Cl, CO and an adatom, a finer k-mesh than the energies' moved an energy of adsorption by up to 0.02 eV (1.0%), a wider cell (where the site was the same) by 0.05 eV (2.3%), and more held layers by 0.06 eV (2.9%), where the percentages are of those energies' mean size.", "series": ["Thermal ALD on Ir(111) with O2 and then NH3, in which the metal's precursor changes", "Thermal ALD on Ir(111) from Ir(acac)(CO)2, in which the co-reactant changes", "Thermal ALD from Ir(acac)(CO)2 and O2 and then NH3, in which the film or its face changes"], "conditions": "Ir(acac)(CO)2 at 10 Pa for 2 s, then O2 at 100 Pa for 10 s, then NH3 at 100 Pa for 10 s, each followed by 5 s in vacuum.", "method": {"slab": "The slab was cut from the crystal at rev-vdW-DF2's lattice (a = 3.859 Å), and is 11.1 Å thick, with its lowest 67% of atoms held.", "dft": "Plane-wave PAW DFT in our DFT code. Each adsorbed fragment and each step was calculated alone on a slab about 11 to 14 Å wide. Learned potentials proposed poses and paths, and rev-vdW-DF2 gave the structures and the adsorbates' harmonic vibrations. r²SCAN+rVV10, optB88-vdW and RPBE are single points on those. optB88-vdW is close kin to rev-vdW-DF2, so their agreement shows little. RPBE has no dispersion, and can leave a molecule unbound on those structures, which acts as a false barrier to its landing, so its kinetics means little for bulky precursors.", "network": "The steps were listed by rule: the loss of each ligand, the scissions of small fragments, chosen transfers of H and of ligands, and the ways to volatile products. A step outside that list may be faster. A metal complex or silane that any of our cycles doses is taken only in the pose in which it lands, even where a step makes it on the face. Some have a form that is lower by 0.2 to about 2 eV, so such a step can be far too slow. A larger ligand breaks down only by the one or two routes that a rough search with the learned potential PET-MAD found easiest, and takes H in one order. That choice matters: for one Ru precursor, adding other cycles' carbon fragments cut the growth 7 to 600 times, and the precursor's own deposition thousands of times.", "rates": "Harmonic transition-state theory, on the adsorbates' own modes less a saddle's lowest, with those under 50 cm⁻¹ raised to that, and ideal gases with their full entropy. There's no tunnelling, and equivalent paths count once. Diffusion and a molecule's landing in its adsorbed state are assumed to have no barrier. An atom joins or leaves a solid, with no barrier, as a bare adatom. On a flat face a lone one usually lies well above the solid, so the last ligand may leave more easily at a real step or island. A metal atom can also do so with one of the face's O, as at a kink, and in a further run with one halogen. Either can give etching, which may or may not be real. Where DFT's layers of a compound film's own elements, or of Al or Zn, gather into islands, atoms also pass straight between those and the solids, which can speed etching as well as growth, though a step's values are a lone adatom's. Other atoms first have to leave theirs.", "simulation": "Our own mean-field rate equations, with 15 sites a nm² and nothing fitted to measurements, ran from the clean face for up to 100 cycles. Residues can go on building up for thousands, so even a growth that isn't marked as still changing may later fall, or stop. By-products never return, one with a metal, Si or B but no C or H leaves no faster than its vapour pressure in that functional allows (where it isn't also a reactant, and the calculated solids and 100 Pa of O2 can make it up; RPBE's is often many powers of ten above the others', and can give false etching), and the face keeps its structure. In a cycle, residues stay on top and block the face, and a solid that their chemical potentials favour is only noted. The precursor was also run by itself, on the steps that all its cycles on this face share, and once more with its metal's carbides, nitrides, oxides and phosphides free to grow and one atomic layer of the film within reach. Any carbon of its own can also become graphite, with no barrier, in a third such run, and in no other. In those three its own O, and its N except on a nitride, are crowded as its other fragments are. No other solid has a surface of its own, so the model can miss the growth of an oxide that ends a real window. The cycles ended sooner only where they repeated exactly, or were very slow to integrate. Any others are marked as still changing if their deposit varied by over 5% plus 0.005 atoms a nm² in the last 30, unless they swing. A swing's mean can depend on the time steps. Bare foreign adatoms that are under 1e-20 a site name no solid, unless the face also holds islands of them, or bare carbon chains.", "crowding": "A fragment's binding weakens as in DFT's layers of it, or of one with the same two or more atoms other than H, and steeply beyond the densest, which a small cell can make too sharp for a large ligand. Any other, and NH3, is raised by the layer's spreading pressure times its van der Waals footprint, and if it's volatile by at most its binding. Any attraction in DFT's layers is left out, unless single atoms gather into islands. A gas with a calculated vapour pressure counts as volatile above 1e-4 Pa, a sharp switch that can itself start or stop the growth. Only this cycle's own layers lend their curves, so another cycle on this face may crowd the same fragment differently. A molecule that may lie on top of the layer takes almost no room, so one that evaporates slowly can pile up past a layer. A metal complex's saddle is raised as its reactants are, and any other by the mean of its two sides. There are no hydrogen bonds between unlike species, so NH3 and H2O are hindered too much. In 5678 of our rev-vdW-DF2 calculations of a fragment or a saddle in a layer of another, made after this rule was chosen, the mean rise was 0.52 eV, and 0.80 eV by this rule, whose mean error was 0.50 eV (77% of the rises' mean size). 40% of those layers were of O, CO, Cl or F, and 75% on pure metals. A full layer can jam, since a step's products need their whole size in it, which can give a false lack of growth. Growth can be very sensitive to those sizes: making one residue 7% smaller cut one cycle's a hundredfold, and giving fragments that differ only in H their own sizes, in place of one, moved some onsets by over 200 K, in several functionals alike. The model also assumes that H crowds only H, that bare metal atoms crowd only each other, that a co-reactant's own O, N, halogen, Si, B, Al or Zn species crowd only each other (but for O beside a halide or oxide precursor), and that all the rest crowd each other. In DFT's layers those groups do crowd each other. The assumption stands in for a real layer's defects and for reactions on top of it, so the groups' amounts can add up to more than a real face holds. One further run has a single group. Where a layer was calculated in two cells, and its lone fragment binds more strongly in the wider one than in the narrower, that gain is left out, as is any smaller repulsion."}, "checks_against_measurements": ["This model missed our pass mark against published processes (70% of each outcome right, and temperatures within 50 K, better than guessing their median and 75% in order). So did an earlier version, whose cases guided its changes. It ran at its own doses, on flat faces, and is fitted to no case, but wasn't built blind to any. Growth counted, self-limited or not, at any temperature that the paper tried, unless one foreign solid stayed favoured. The figures are rev-vdW-DF2's. Its new cases are too few for a pass. Of 6 processes that grew the metal, it grew it in 3, but all of those are just old cases with one more dose. In 6 that grew an oxide or a nitride, it grew no metal, but nothing else either. For 7 precursors, its temperatures of decomposition were a mean 219 K from the published ones (42% of the absolute temperature; +162 K with its sign), or 120 K (23%; +40 K) if their carbon can become graphite, against 85 K for guessing their median. Many of the published ones are only upper bounds, and one is disputed. On the old cases, which are no test of the changes, it grew the metal in 19 of the 24 that did (RPBE in 4, and rev-vdW-DF2 in 2 if every adsorbate crowds every other), and wrongly in 3 of the 11 that didn't. It was off by 78 K (16%; +58 K) in 18 lowest reported temperatures of growth, against 47 K for guessing, and by 267 K (50%; +255 K) in 8 of decomposition, or 126 K (24%; +37 K) with graphite, against 86 K. Temperatures outside 50 to 650 °C count as those ends, and without graphite 9 of the 15 precursors didn't decompose below 650 °C. Most of the processes that grew the metal burn the ligands of Ru, Rh or Ir, and none confirms the model's growth from a chloride, or of a silicide or an aluminide.", "Against the tabulated enthalpies of 26 whole reactions of 12 precursors (halides, carbonyls and RuO₄), for each molecule of precursor, the mean absolute error was 1.57 eV (47% of the mean size) in rev-vdW-DF2, 1.59 (47%) in r²SCAN+rVV10, 1.94 (57%) in optB88-vdW and 1.76 (52%) in RPBE. Every one was too far uphill in every method, so the methods' spread doesn't show this error. VASP repeated three of them in all but RPBE, and was a further 0.05 to 0.36 eV uphill (2% to 13% of the error). In rev-vdW-DF2, 93 differences between them of over 0.3 eV (5.1 on average) were 15% off, and 95% had the right sign. So rev-vdW-DF2 missed our pass mark (0.5 eV and 15%). For 3 that burn two precursors' ligands, the mean absolute error was 5.53 eV (8.9% of the mean size) in rev-vdW-DF2, 4.46 (7.1%) in r²SCAN+rVV10, 5.67 (9.1%) in optB88-vdW and 4.88 (7.8%) in RPBE. So rev-vdW-DF2 missed our pass mark (the same).", "Against 15 barriers of small molecules on Ru, Rh, Ir and NiAl, derived from measurements (three are those of functionals that match molecular beams, one of them RPBE), the mean absolute error was 0.41 eV (46% of the mean size) in rev-vdW-DF2, 0.50 (55%) in r²SCAN+rVV10, 0.35 (39%) in optB88-vdW and 0.16 (18%) in RPBE. On average rev-vdW-DF2 put the 7 from the gas 0.56 eV (77%) too low, the 5 splittings on the surface 0.29 eV (31%) too low and the 3 recombinations 0.28 eV (22%) too high. In rev-vdW-DF2, 29 differences between them of over 0.2 eV (0.87 on average) were 58% off, and 86% had the right sign. So rev-vdW-DF2 missed our pass mark (0.2 eV and 25%, with differences under 50% off and 85% right in sign). RPBE met it. Trends between faces are barely tested. No measured case had a halogen, a precursor or a large ligand, or was on Mo or a silicide.", "Against 9 binding energies of H, O and small molecules on Ru, Rh and Ir, derived from measurements, the mean absolute error was 0.33 eV (29% of the mean size) in rev-vdW-DF2, 0.49 (43%) in r²SCAN+rVV10, 0.33 (29%) in optB88-vdW and 0.29 (25%) in RPBE. In rev-vdW-DF2, all of them were too strong. RPBE's error is mostly that of NH₃ and two alkanes, which it binds too weakly or not at all. In rev-vdW-DF2, 7 differences between them of over 0.2 eV (0.61 on average) were 25% off, and 100% had the right sign. So rev-vdW-DF2 missed our pass mark (0.2 eV and 25%, with differences under 50% off and 85% right in sign). Trends between faces are barely tested. No measured case had a halogen, a precursor or a large ligand, or was on Mo or a compound."], "this_network": {"fragments": 74, "steps": {"with a saddle": 144, "with an estimated top": 3, "left out for want of a value": 1}, "layers": 17, "left_out": ["CH3CH* + O* → CH3C* + OH*"]}, "how_steps_are_given": "Each functional's list is the reaction energy and the barrier (electronic, in eV), and log10 of the rate constant per second at 200, 300 and 400 °C. All are for the bare face, and count from reactants that lie apart, so crowding changes them. A rate is the constant times each reactant's coverage, and a landing's is for one site at its dose's pressure. The bonds and the prefactor are rev-vdW-DF2's, and the prefactor goes with the electronic barrier at 300 °C. The lists of fastest steps rank only scissions, chosen transfers and desorption, and not additions or most other reverse steps, which may be faster.", "cycle": {"simulation": "rev-vdW-DF2's at 250 °C", "outcome": "self-limited growth", "its last cycle's balance for each Ir atom, to two figures, without traces but with side reactions, which an endless supply of gas can make huge": "Ir(acac)(CO)2(g) + 5.9 O2(g) + 2.1 NH3(g) → Ir(s) + 3.6 CO2(g) + 0.21 HCN(g) + 3.1 CO(g) + 1.8 H2(g) + 0.69 N2(g) + 0.54 NO(g) + 4.8 H2O(g)", "route": "One closed route along that cycle's net flows, for one unit of Ir. Others run beside it, so its net reaction needn't be the balance. On balance this route takes up no NH3.", "net": {"reaction": "Ir(acac)(CO)2(g) + 15/4 O2(g) → Ir(s) + 3 CO2(g) + 4 CO(g) + 2 H2(g) + 3/2 H2O(g)", "electronic energy, and free energy at 200, 300 and 400 °C with each gas at 1 bar, in eV": {"rev-vdW-DF2": [-10.97, -15.3, -16.08, -16.87], "r²SCAN+rVV10": [-10.38, -14.71, -15.49, -16.27], "optB88-vdW": [-11.06, -15.38, -16.17, -16.95], "RPBE": [-11.15, -15.48, -16.26, -17.05]}, "agreement": "The functionals agree on the sign at 300 °C, where they differ by up to 0.77 eV, or 5% of its mean size.", "by_other_methods": {"about": "Enthalpy at 298 K, partly from measurement. The gases and the solid's free atoms are in each method, in Gaussians, with rev-vdW-DF2's vibrations. The atoms condense by their elements' measured enthalpies of sublimation (CRC Handbook, 2000), and a compound forms from its elements in rev-vdW-DF2. It has no spin–orbit coupling, whose lowering of a heavy atom would put deposition further downhill. No rate or simulation uses it. Against the tabulated enthalpies of 12 reductions of gaseous halides and oxides by H₂, the mean absolute error was 0.46 eV (20% of the mean size) in ωB97M-V, 0.55 (23%) in ωB97M(2) and 0.35 (15%) in CCSD(T). So ωB97M-V missed our pass mark (0.5 eV and 15%). On the 26 reactions by which the slabs' methods were checked, the mean absolute error was 0.72 eV (21% of the mean size) in ωB97M-V, 0.85 (25%) in ωB97M(2) and 0.32 (9.4%) in CCSD(T). On the 3 that burn ligands, the mean absolute error was 1.68 eV (2.7% of the mean size) in ωB97M-V, 1.68 (2.7%) in ωB97M(2) and 0.32 (2.1%) in CCSD(T) (on the 1 that gave a value). No scored case had Rh or Ir.", "enthalpy_at_25_°C_eV": {"CCSD(T)": -13.52, "ωB97M-V": -13.31, "ωB97M(2)": -12.72}}}, "doses": [{"dose": "Ir(acac)(CO)2", "sum": "Ir(acac)(CO)2(g) → Ir(s) + 4 CO(g) + 2 H2(g) + 3 CH*", "steps": [{"step": "Ir(acac)(CO)2(g) → Ir(acac)(CO)2*", "rev-vdW-DF2": [-2.99, 0.0, 3.6, 3.6, 3.6], "r²SCAN+rVV10": [-3.57, 0.0, 3.6, 3.6, 3.6], "optB88-vdW": [-3.0, 0.0, 3.6, 3.6, 3.6], "RPBE": [-0.96, 0.0, 3.6, 3.6, 3.6]}, {"step": "Ir(acac)(CO)2* → Ir(acac)(CO)* + CO*", "rev-vdW-DF2": [-0.07, 0.42, 7.6, 8.3, 8.8], "r²SCAN+rVV10": [-0.07, 0.35, 8.3, 8.9, 9.4], "optB88-vdW": [-0.08, 0.45, 7.3, 8.1, 8.6], "RPBE": [-0.33, 0.79, 3.7, 5.1, 6.1], "bonds_at_the_saddle": "Ir–C 2.91 Å", "log10_prefactor": 12.0}, {"step": "Ir(acac)(CO)* → Ir(CO)* + acac*", "rev-vdW-DF2": [0.37, 0.75, 4.7, 6.1, 7.0], "r²SCAN+rVV10": [0.31, 0.64, 6.0, 7.1, 7.8], "optB88-vdW": [0.47, 0.78, 4.4, 5.8, 6.8], "RPBE": [0.86, 1.25, -0.5, 1.7, 3.3], "bonds_at_the_saddle": "Ir–O 2.97 Å", "log10_prefactor": 12.7}, {"step": "acac* → CH3C(CH)O* + CH3CO*", "rev-vdW-DF2": [-0.71, 0.39, 9.1, 9.8, 10.3], "r²SCAN+rVV10": [-0.8, 0.41, 9.0, 9.7, 10.2], "optB88-vdW": [-0.7, 0.37, 9.3, 10.0, 10.4], "RPBE": [-0.94, 0.36, 9.5, 10.1, 10.6], "bonds_at_the_saddle": "C–C 2.10 Å", "log10_prefactor": 13.2}, {"step": "CH3C(CH)O* → CH3CO* + CH*", "rev-vdW-DF2": [-0.5, 0.61, 6.7, 7.7, 8.4], "r²SCAN+rVV10": [-0.59, 0.6, 6.7, 7.8, 8.5], "optB88-vdW": [-0.45, 0.69, 5.8, 7.0, 7.8], "RPBE": [-0.42, 0.76, 5.1, 6.4, 7.3], "bonds_at_the_saddle": "C–C 1.77 Å", "log10_prefactor": 13.1}, {"step": "CH3CO* → CH2CO* + H*", "times": "2", "rev-vdW-DF2": [0.23, 0.95, 3.2, 4.7, 5.8], "r²SCAN+rVV10": [0.11, 0.88, 3.9, 5.4, 6.4], "optB88-vdW": [0.33, 1.08, 1.8, 3.5, 4.8], "RPBE": [0.49, 1.19, 0.6, 2.6, 4.0], "bonds_at_the_saddle": "C–H 1.48 Å", "log10_prefactor": 13.1}, {"step": "CH2CO* → CHCO* + H*", "times": "2", "rev-vdW-DF2": [-0.23, 0.38, 10.8, 11.3, 11.7], "r²SCAN+rVV10": [-0.17, 0.45, 10.1, 10.7, 11.2], "optB88-vdW": [-0.22, 0.42, 10.3, 10.9, 11.4], "RPBE": [-0.35, 0.26, 12.1, 12.4, 12.6], "bonds_at_the_saddle": "C–H 1.43 Å", "log10_prefactor": 14.7}, {"step": "CHCO* → CO* + CH*", "times": "2", "rev-vdW-DF2": [-1.31, 0.41, 9.4, 10.1, 10.6], "r²SCAN+rVV10": [-1.49, 0.37, 9.9, 10.5, 10.9], "optB88-vdW": [-1.3, 0.44, 9.2, 9.9, 10.4], "RPBE": [-1.37, 0.39, 9.6, 10.3, 10.8], "bonds_at_the_saddle": "C–C 1.66 Å", "log10_prefactor": 13.7}, {"step": "Ir(CO)* → Ir* + CO*", "rev-vdW-DF2": [0.11, 0.48, 7.4, 8.2, 8.8], "r²SCAN+rVV10": [0.08, 0.45, 7.6, 8.4, 9.0], "optB88-vdW": [0.12, 0.52, 6.9, 7.9, 8.5], "RPBE": [0.26, 0.73, 4.7, 6.0, 7.0], "bonds_at_the_saddle": "Ir–C 2.27 Å", "log10_prefactor": 12.4}, {"step": "CO* → CO(g)", "times": "4", "rev-vdW-DF2": [2.18, 2.18, -6.5, -2.7, 0.0], "r²SCAN+rVV10": [2.43, 2.43, -9.2, -4.8, -1.8], "optB88-vdW": [2.13, 2.13, -6.0, -2.3, 0.4], "RPBE": [1.8, 1.8, -2.5, 0.7, 2.9], "log10_prefactor": 16.5}, {"step": "2 H* → H2*", "times": "2", "rev-vdW-DF2": [0.96, 1.01, 4.0, 6.0, 7.3], "r²SCAN+rVV10": [1.18, 1.19, 2.2, 4.4, 6.0], "optB88-vdW": [0.88, 0.95, 4.7, 6.5, 7.8], "RPBE": [0.77, 0.93, 4.9, 6.7, 7.9], "bonds_at_the_saddle": "H–H 0.76 Å", "log10_prefactor": 14.9}, {"step": "H2* → H2(g)", "times": "2", "rev-vdW-DF2": [0.05, 0.05, 11.1, 11.0, 11.0], "r²SCAN+rVV10": [0.06, 0.06, 11.0, 10.9, 10.9], "optB88-vdW": [0.06, 0.06, 11.0, 10.9, 10.9], "RPBE": [-0.02, 0.0, 11.8, 11.6, 11.5], "log10_prefactor": 11.4}, {"step": "Ir* → Ir(s)", "reaction_energy_eV": {"rev-vdW-DF2": -1.83, "r²SCAN+rVV10": -1.93, "optB88-vdW": -1.73, "RPBE": -1.72}}]}, {"dose": "O2", "sum": "15/4 O2(g) + 3 CH* → 3 CO2(g) + 3/2 H2O(g)", "steps": [{"step": "O2(g) → O2*", "times": "15/4", "rev-vdW-DF2": [-1.59, 0.0, 5.2, 5.1, 5.1], "r²SCAN+rVV10": [-1.55, 0.0, 5.2, 5.1, 5.1], "optB88-vdW": [-1.61, 0.0, 5.2, 5.1, 5.1], "RPBE": [-0.87, 0.0, 5.2, 5.1, 5.1]}, {"step": "O2* → 2 O*", "times": "15/4", "rev-vdW-DF2": [-2.37, 0.13, 11.9, 12.1, 12.3], "r²SCAN+rVV10": [-2.57, 0.22, 10.9, 11.3, 11.6], "optB88-vdW": [-2.37, 0.1, 12.2, 12.4, 12.5], "RPBE": [-2.16, 0.13, 11.8, 12.1, 12.2], "bonds_at_the_saddle": "O–O 1.68 Å", "log10_prefactor": 13.2}, {"step": "CH* + O* → HCO*", "times": "3", "rev-vdW-DF2": [0.29, 1.7, -4.9, -1.7, 0.5], "r²SCAN+rVV10": [0.35, 1.84, -6.3, -2.9, -0.5], "optB88-vdW": [0.21, 1.69, -4.7, -1.6, 0.6], "RPBE": [0.12, 1.67, -4.5, -1.4, 0.8], "bonds_at_the_saddle": "C–O 1.88 Å", "log10_prefactor": 13.2}, {"step": "HCO* → CO* + H*", "times": "3", "rev-vdW-DF2": [-1.07, 0.51, 8.8, 9.6, 10.2], "r²SCAN+rVV10": [-1.16, 0.61, 7.7, 8.8, 9.5], "optB88-vdW": [-1.07, 0.5, 8.9, 9.7, 10.3], "RPBE": [-1.24, 0.36, 10.4, 10.9, 11.3], "bonds_at_the_saddle": "C–H 1.18 Å", "log10_prefactor": 14.1}, {"step": "CO* + O* → CO2*", "times": "3", "rev-vdW-DF2": [0.8, 1.28, -0.9, 1.5, 3.2], "r²SCAN+rVV10": [0.99, 1.42, -2.3, 0.4, 2.2], "optB88-vdW": [0.75, 1.3, -1.0, 1.4, 3.0], "RPBE": [0.36, 1.35, -1.5, 1.0, 2.7], "bonds_at_the_saddle": "O–C 1.76 Å", "log10_prefactor": 12.8}, {"step": "CO2* → CO2(g)", "times": "3", "rev-vdW-DF2": [0.17, 0.17, 12.3, 12.5, 12.6], "r²SCAN+rVV10": [0.26, 0.26, 11.4, 11.7, 11.9], "optB88-vdW": [0.22, 0.22, 11.8, 12.0, 12.2], "RPBE": [-0.1, 0.0, 13.0, 13.1, 13.1], "log10_prefactor": 14.0}, {"step": "H* + O* → OH*", "times": "3", "rev-vdW-DF2": [0.26, 1.18, 1.0, 3.1, 4.6], "r²SCAN+rVV10": [0.29, 1.33, -0.6, 1.8, 3.5], "optB88-vdW": [0.25, 1.21, 0.7, 2.9, 4.4], "RPBE": [0.2, 1.17, 1.1, 3.2, 4.7], "bonds_at_the_saddle": "O–H 1.43 Å", "log10_prefactor": 13.5}, {"step": "2 OH* → H2O* + O*", "times": "3/2", "rev-vdW-DF2": [-0.49, 0.0, 13.0, 13.1, 13.1], "r²SCAN+rVV10": [-0.47, 0.0, 13.0, 13.1, 13.1], "optB88-vdW": [-0.48, 0.0, 13.0, 13.1, 13.1], "RPBE": [-0.58, 0.0, 13.0, 13.1, 13.1], "bonds_at_the_saddle": "O–H 1.23 Å, H–O 1.20 Å", "log10_prefactor": 13.1}, {"step": "H2O* → H2O(g)", "times": "3/2", "rev-vdW-DF2": [0.53, 0.53, 10.0, 10.8, 11.3], "r²SCAN+rVV10": [0.7, 0.7, 8.2, 9.3, 10.1], "optB88-vdW": [0.52, 0.52, 10.1, 10.9, 11.4], "RPBE": [0.08, 0.08, 13.0, 13.1, 13.1], "log10_prefactor": 15.5}]}]}, "competing_reactions": {"fastest_steps_of_each_reactant_and_ligand": {"Ir(acac)(CO)2*": [{"step": "Ir(acac)(CO)2* → Ir(acac)(CO)* + CO*", "values": "as above"}, {"step": "Ir(acac)(CO)2* → Ir(CH3C(O)CC(CH3)O)(CO)2* + H*", "rev-vdW-DF2": [-0.22, 1.02, 3.0, 4.6, 5.7], "r²SCAN+rVV10": [-0.32, 0.99, 3.4, 4.9, 6.0], "optB88-vdW": [-0.03, 1.22, 0.9, 2.8, 4.2], "RPBE": [0.31, 1.53, -2.5, 0.1, 1.9], "bonds_at_the_saddle": "C–H 1.48 Å", "log10_prefactor": 13.6}, {"step": "Ir(acac)(CO)2* → Ir(CO)2* + acac*", "note": "Its top is the highest of several saddles.", "rev-vdW-DF2": [0.35, 1.16, 0.5, 2.6, 4.1], "r²SCAN+rVV10": [0.35, 1.17, 0.5, 2.6, 4.0], "optB88-vdW": [0.43, 1.21, 0.0, 2.2, 3.7], "RPBE": [0.48, 1.47, -2.7, -0.1, 1.8], "bonds_at_the_saddle": "Ir–O 2.51 Å", "log10_prefactor": 12.8}, {"step": "Ir(acac)(CO)2* → Ir(acac)(CO)2(g)", "rev-vdW-DF2": [2.99, 2.99, -12.9, -7.4, -3.6], "r²SCAN+rVV10": [3.57, 3.57, -19.0, -12.5, -7.9], "optB88-vdW": [3.0, 3.0, -13.0, -7.5, -3.7], "RPBE": [0.96, 0.96, 8.7, 10.4, 11.5], "log10_prefactor": 18.9}], "O2*": [{"step": "O2* → 2 O*", "values": "as above"}, {"step": "O2* → O2(g)", "rev-vdW-DF2": [1.59, 1.59, 0.3, 3.2, 5.1], "r²SCAN+rVV10": [1.55, 1.55, 0.8, 3.6, 5.5], "optB88-vdW": [1.61, 1.61, 0.2, 3.0, 5.0], "RPBE": [0.87, 0.87, 8.0, 9.5, 10.5], "log10_prefactor": 17.2}], "NH3*": [{"step": "NH3* → NH3(g)", "rev-vdW-DF2": [1.3, 1.3, 2.8, 4.9, 6.5], "r²SCAN+rVV10": [1.48, 1.48, 0.9, 3.4, 5.2], "optB88-vdW": [1.28, 1.28, 3.1, 5.2, 6.7], "RPBE": [0.74, 0.74, 8.8, 9.9, 10.7], "log10_prefactor": 16.4}, {"step": "NH3* + O* → NH2* + OH*", "rev-vdW-DF2": [0.56, 1.03, 2.9, 4.5, 5.7], "r²SCAN+rVV10": [0.54, 1.13, 1.8, 3.6, 4.9], "optB88-vdW": [0.59, 1.02, 3.0, 4.6, 5.8], "RPBE": [0.64, 0.96, 3.6, 5.1, 6.2], "bonds_at_the_saddle": "N–H 1.41 Å, H–O 1.12 Å", "log10_prefactor": 13.6}, {"step": "NH3* + NH* → 2 NH2*", "rev-vdW-DF2": [0.52, 1.02, 2.5, 4.2, 5.4], "r²SCAN+rVV10": [0.5, 1.08, 2.0, 3.7, 5.0], "optB88-vdW": [0.53, 1.02, 2.5, 4.2, 5.4], "RPBE": [0.59, 1.04, 2.4, 4.1, 5.3], "bonds_at_the_saddle": "N–H 1.23 Å, H–N 1.35 Å", "log10_prefactor": 13.2}, {"step": "NH3* → NH2* + H*", "rev-vdW-DF2": [0.3, 1.32, 0.7, 2.7, 4.2], "r²SCAN+rVV10": [0.25, 1.41, -0.3, 2.0, 3.6], "optB88-vdW": [0.33, 1.33, 0.5, 2.6, 4.1], "RPBE": [0.44, 1.38, 0.0, 2.2, 3.8], "bonds_at_the_saddle": "N–H 1.66 Å", "log10_prefactor": 14.3}], "acac*": [{"step": "acac* → CH3C(O)CC(CH3)O* + H*", "rev-vdW-DF2": [-0.39, 0.5, 9.4, 10.2, 10.7], "r²SCAN+rVV10": [-0.48, 0.52, 9.2, 10.0, 10.5], "optB88-vdW": [-0.36, 0.51, 9.2, 10.0, 10.6], "RPBE": [-0.46, 0.32, 11.2, 11.7, 12.0], "bonds_at_the_saddle": "C–H 1.48 Å", "log10_prefactor": 14.5}, {"step": "acac* → CH3C(CH)O* + CH3CO*", "values": "as above"}, {"step": "acac* + O* → CH3C(O)CC(CH3)O* + OH*", "rev-vdW-DF2": [-0.13, 0.83, 5.7, 7.0, 8.0], "r²SCAN+rVV10": [-0.19, 0.88, 5.2, 6.6, 7.7], "optB88-vdW": [-0.11, 0.83, 5.6, 7.0, 8.0], "RPBE": [-0.26, 0.64, 7.7, 8.8, 9.5], "bonds_at_the_saddle": "C–H 1.28 Å, H–O 1.40 Å", "log10_prefactor": 14.4}], "CO*": [{"step": "CO* → CO(g)", "values": "as above"}, {"step": "CO* → C* + O*", "rev-vdW-DF2": [1.25, 3.12, -20.5, -14.8, -10.8], "r²SCAN+rVV10": [1.18, 3.24, -21.8, -15.9, -11.8], "optB88-vdW": [1.36, 3.23, -21.7, -15.8, -11.7], "RPBE": [1.66, 3.49, -24.5, -18.1, -13.6], "bonds_at_the_saddle": "C–O 1.82 Å", "log10_prefactor": 12.6}]}, "the_precursor_alone": {"about": "One dose and purge of the precursor on the clean face at 400 °C, in rev-vdW-DF2's simulation.", "gases_given_off_less_taken_up_per_nm2": {"CO(g)": 46, "H2(g)": 26, "C2H2(g)": 14, "Ir(acac)(CO)2(g)": -12, "CH2CO(g)": 0.66}, "left_on_each_nm2": {"C*": 3.1, "CH*": 1.4, "C2*": 0.85, "CHC*": 0.3}, "one_of_its_routes": "Ir(acac)(CO)2(g) → Ir(s) + 3/2 C2H2(g) + 4 CO(g) + 2 H2(g)", "steps": [{"step": "Ir(acac)(CO)2(g) → Ir(acac)(CO)2*", "values": "as above"}, {"step": "Ir(acac)(CO)2* → Ir(acac)(CO)* + CO*", "values": "as above"}, {"step": "Ir(acac)(CO)* → Ir(acac)* + CO*", "rev-vdW-DF2": [-0.04, 0.33, 8.7, 9.2, 9.6], "r²SCAN+rVV10": [-0.18, 0.22, 9.8, 10.1, 10.4], "optB88-vdW": [0.06, 0.34, 8.5, 9.1, 9.5], "RPBE": [0.39, 0.83, 3.3, 4.8, 5.9], "bonds_at_the_saddle": "Ir–C 2.63 Å", "log10_prefactor": 12.1}, {"step": "Ir(acac)* → Ir(CH3C(O)CC(CH3)O)* + H*", "rev-vdW-DF2": [-0.18, 0.9, 5.1, 6.5, 7.6], "r²SCAN+rVV10": [-0.25, 0.91, 4.9, 6.4, 7.5], "optB88-vdW": [-0.1, 0.95, 4.4, 6.0, 7.2], "RPBE": [0.08, 1.09, 3.0, 4.9, 6.1], "bonds_at_the_saddle": "C–H 1.50 Å", "log10_prefactor": 14.4}, {"step": "Ir(CH3C(O)CC(CH3)O)* → Ir* + CH3C(O)CC(CH3)O*", "rev-vdW-DF2": [0.32, 0.93, 3.7, 5.5, 6.7], "r²SCAN+rVV10": [0.33, 0.97, 3.3, 5.1, 6.4], "optB88-vdW": [0.27, 0.83, 4.8, 6.3, 7.4], "RPBE": [0.18, 0.78, 5.3, 6.7, 7.8], "bonds_at_the_saddle": "Ir–O 2.68 Å", "log10_prefactor": 13.6}, {"step": "CH3C(O)CC(CH3)O* → CH3C(C)O* + CH3CO*", "rev-vdW-DF2": [-0.19, 0.73, 5.0, 6.3, 7.1], "r²SCAN+rVV10": [-0.17, 0.74, 4.9, 6.2, 7.1], "optB88-vdW": [-0.17, 0.83, 4.0, 5.4, 6.4], "RPBE": [-0.48, 0.88, 3.5, 5.0, 6.0], "bonds_at_the_saddle": "C–C 1.90 Å", "log10_prefactor": 12.7}, {"step": "CH3C(C)O* → CH3CO* + C*", "rev-vdW-DF2": [-0.16, 0.63, 5.1, 6.3, 7.0], "r²SCAN+rVV10": [-0.36, 0.52, 6.3, 7.2, 7.8], "optB88-vdW": [-0.11, 0.71, 4.3, 5.6, 6.5], "RPBE": [0.12, 0.95, 1.7, 3.4, 4.6], "bonds_at_the_saddle": "C–C 1.96 Å", "log10_prefactor": 11.8}, {"step": "CH3CO* → CH2CO* + H*", "times": "2", "values": "as above"}, {"step": "CH2CO* → CHCO* + H*", "times": "2", "values": "as above"}, {"step": "CHCO* → CO* + CH*", "times": "2", "values": "as above"}, {"step": "CO* → CO(g)", "times": "4", "values": "as above"}, {"step": "C* + H* → CH*", "rev-vdW-DF2": [-0.47, 0.63, 6.5, 7.6, 8.4], "r²SCAN+rVV10": [-0.37, 0.68, 6.0, 7.2, 8.1], "optB88-vdW": [-0.5, 0.66, 6.2, 7.3, 8.2], "RPBE": [-0.54, 0.62, 6.6, 7.7, 8.5], "bonds_at_the_saddle": "C–H 1.53 Å", "log10_prefactor": 13.2}, {"step": "2 CH* → C2H2*", "times": "3/2", "rev-vdW-DF2": [0.63, 1.26, -0.6, 1.8, 3.5], "r²SCAN+rVV10": [0.71, 1.31, -1.2, 1.3, 3.0], "optB88-vdW": [0.56, 1.23, -0.3, 2.0, 3.6], "RPBE": [0.58, 1.23, -0.3, 2.0, 3.6], "bonds_at_the_saddle": "C–C 2.33 Å", "log10_prefactor": 12.9}, {"step": "C2H2* → C2H2(g)", "times": "3/2", "rev-vdW-DF2": [3.06, 3.06, -14.7, -9.2, -5.3], "r²SCAN+rVV10": [3.38, 3.38, -18.1, -12.0, -7.7], "optB88-vdW": [2.89, 2.89, -13.0, -7.7, -4.0], "RPBE": [2.31, 2.31, -6.8, -2.6, 0.3], "log10_prefactor": 17.7}, {"step": "2 H* → H2*", "times": "2", "values": "as above"}, {"step": "H2* → H2(g)", "times": "2", "values": "as above"}, {"step": "Ir* → Ir(s)", "values": "as above"}]}, "by_thermodynamics": {"about": "Each reactant's most favourable overall reaction by itself or with the film, whatever its rate, among the calculated solids and this network's gases, by rev-vdW-DF2's free energy at 300 °C.", "Ir(acac)(CO)2": {"reaction": "Ir(acac)(CO)2(g) → Ir(s) + 13/4 C(s) + 2 CO2(g) + 7/4 CH4(g)", "electronic energy, and free energy at 200, 300 and 400 °C with each gas at 1 bar, in eV": {"rev-vdW-DF2": [-2.57, -4.21, -4.52, -4.82], "r²SCAN+rVV10": [-2.59, -4.23, -4.54, -4.84], "optB88-vdW": [-2.44, -4.08, -4.39, -4.69], "RPBE": [-2.17, -3.81, -4.12, -4.43]}, "agreement": "The functionals agree on the sign at 300 °C, where they differ by up to 0.42 eV, or 10% of its mean size."}, "O2": {"reaction": "Ir(s) + O2(g) → IrO2(s)", "electronic energy, and free energy at 200, 300 and 400 °C with each gas at 1 bar, in eV": {"rev-vdW-DF2": [-2.81, -1.81, -1.61, -1.41], "r²SCAN+rVV10": [-2.98, -1.98, -1.78, -1.58], "optB88-vdW": [-3.06, -2.06, -1.87, -1.67], "RPBE": [-1.8, -0.8, -0.61, -0.41]}, "agreement": "The functionals agree on the sign at 300 °C, where they differ by up to 1.26 eV, or 86% of its mean size."}, "NH3": {"reaction": "NH3(g) → 3/2 H2(g) + 1/2 N2(g)", "electronic energy, and free energy at 200, 300 and 400 °C with each gas at 1 bar, in eV": {"rev-vdW-DF2": [0.84, -0.01, -0.12, -0.24], "r²SCAN+rVV10": [0.99, 0.14, 0.03, -0.09], "optB88-vdW": [0.77, -0.08, -0.19, -0.31], "RPBE": [0.8, -0.05, -0.16, -0.28]}, "agreement": "The functionals disagree on the sign at 300 °C, where they differ by up to 0.22 eV, or 176% of its mean size."}}, "decomposition_in_the_gas": {"method": "Single points in Gaussian bases in our DFT code, on PBE0-D3(BJ) structures, for the single steps that a search with the learned potential OrbMol-v2 found likeliest. Saddles have transition-state theory's rates, and bonds that break without one a ceiling, from rejoining at every collision. The rates are for 10 Pa of the vapour in 100 Pa of N2, and are forward ones alone, so less is lost where the products rejoin. Surfaces, chains and routes of several steps aren't counted, and can be far faster. Against 5 measured rates of silanes' and aluminium alkyls' eliminations at high pressure, the rates were off by a mean factor of 18.1 in ωB97M-V, 19.8 in PBE0-D3(BJ) and 86.0 in r²SCAN-D4. As free-energy barriers, in ωB97M-V, 8 differences between them of over 0.2 eV (0.68 on average) were 29% off, and 100% had the right sign. So ωB97M-V missed our pass mark (tenfold, with differences under 50% off and 85% right in sign). No transition metal's rate was checked, nor the slowing at low pressure. These rates aren't in the simulation.", "Ir(acac)(CO)2": {"fastest_at_400_°C": "Ir(acac)(CO)2 → Ir(acac)(CO) + CO", "log10 of a ceiling on the calculated channels' forward rate per second at 200, 300 and 400 °C": {"ωB97M-V": [-11.7, -6.4, -2.7], "PBE0-D3(BJ)": [-14.8, -9.0, -5.0], "r²SCAN-D4": [-15.8, -9.8, -5.7], "ωB97M(2)": [-13.8, -8.1, -4.2], "CCSD(T)": [-12.9, -7.4, -3.6]}}, "O2": {"fastest_at_400_°C": "O2 → 2 O", "log10 of a ceiling on the calculated channels' forward rate per second at 200, 300 and 400 °C": {"ωB97M-V": [-48.3, -38.7, -32.0], "PBE0-D3(BJ)": [-49.1, -39.4, -32.5], "r²SCAN-D4": [-51.4, -41.2, -34.1], "ωB97M(2)": [-47.9, -38.4, -31.7], "CCSD(T)": [-45.8, -36.6, -30.2]}}, "NH3": {"fastest_at_400_°C": "NH3 → NH2 + H", "log10 of a ceiling on the calculated channels' forward rate per second at 200, 300 and 400 °C": {"ωB97M-V": [-38.2, -29.6, -23.6], "PBE0-D3(BJ)": [-36.8, -28.6, -22.7], "r²SCAN-D4": [-36.3, -28.1, -22.3], "ωB97M(2)": [-38.4, -29.8, -23.8], "CCSD(T)": [-37.9, -29.4, -23.5]}}}}, "simulated_growth": {"about": "Simulated every 25 °C. Growth is the metal's atoms a nm² in the last cycle, and counts from 0.15. It's unlimited, as in chemical vapour deposition, if it's over 30 or if a dose of the precursor by itself still deposits over a quarter as much after 200 to 1,900 s of it, on the shared steps, which lack any traps or routes that this cycle's add. That deposit may then still be changing, by tenfold or more. What one reactant deposits otherwise is named at about that share, and etching is a net loss of the metal. Such rates assume an endless supply of gas. Self-limited growth needn't be saturated, since the cycle may clear the residues that stop a reactant by itself. A window is where growth is self-limited, the metal's share of the deposit is within 9 at.% of the film's, the precursor doesn't go on depositing with its residues, and no foreign solid is named. One is named only if it's favoured at the end of every dose (in unlimited growth, of the precursor's), among the elements and the incomplete set of compounds, nearly all binary, that were calculated. The face also has to hold over one atom a nm² of each of its foreign elements, even if only in whole ligands, so a solid may be favoured within a window too. Of several, the one that gains most for each of its atoms is named, though another may be more stable. All four functionals put every checked deposition from a halide, a carbonyl or RuO4 too far uphill, by about half of its enthalpy's mean size, so a lack of growth, or etching, may be false even where they agree.", "doubt": "The precursor's carbon has no sink in the model's main runs, so any that stays shuts the face, and limits the growth by assumption. A lack of deposition by the precursor alone, or a window's upper end, is therefore no sign that it's stable. In the other limit, if its carbon can also become graphite with no barrier, which may be too easy, the precursor alone first goes on depositing at 175 °C in rev-vdW-DF2. Only bare C atoms and chains become graphite, so any other fragments can jam the face, and delay that by over 100 K. IrO2 or IrO3 leaves as fast as its vapour pressure in the model allows at 325 to 650 °C in rev-vdW-DF2; 500 to 650 °C in r²SCAN+rVV10; 325 to 650 °C in optB88-vdW. That rate is an upper bound, and the pressure can be several powers of ten off, so any etching, onset or end of growth there is unsure. Up to 400 °C the film is etched as IrO3 in only some functionals (50 to 400 °C in RPBE), so that may be their error. At 50 °C that gas's vapour pressure is about 1e-21 Pa in rev-vdW-DF2, 1e-30 Pa in r²SCAN+rVV10, 1e-22 Pa in optB88-vdW and 1e2 Pa in RPBE. Whether rev-vdW-DF2 has a window rests on which adsorbates are assumed to crowd each other.", "rev-vdW-DF2": {"outcomes": {"50 to 125 °C": "no growth of Ir, with solid C favoured", "150 °C": "self-limited growth, with solid C favoured", "175 to 300 °C": "self-limited growth", "325 to 400 °C": "unlimited growth, with solid C favoured", "425 to 650 °C": "etching"}, "°C": [100, 150, 200, 250, 300, 350, 400], "Ir in a cycle": [0, 1.3, 3.0, 3.4, 3.7, 4.5, 5.0], "Ir from the precursor alone, with no sink for its carbon": [0, 0.015, 0, 0.018, 0.36, 2.4, 8.9], "Ir from the precursor alone, if its residues can form solids, and its carbon graphite, with no barrier": [0, 0.11, 1.5, 22, 220, 1600, 8200], "still_changing_in_the_last_cycle": "125 °C", "earlier_cycles_that_did_grow_where_the_last_doesn't,_if_ten_or_more": {"125 °C": 38}, "C left in broken ligands by its first dose": [6.7, 5.9, 7.4, 13, 13, 8.8, 6.8], "at_125_°C_where_the_cycles_give_no_growth": {"left_on_each_nm2": {"O*": 9.4, "CH3C(O)O*": 6.0, "N*": 0.36, "CN*": 0.18}, "most_limiting_step": "CH3C(O)O* → CH2C(O)O* + H*, in the dose and purge of NH3. Its barrier on the bare face is 1.30 eV. Made ten times faster both ways, it raises the growth a few cycles later from 0.078 to 1.3, the most of 6 tried that pile up no residue. Over the last 20 of 200 more cycles the mean growth is 1.3 with that haste, and 0.0047 without."}}, "r²SCAN+rVV10": {"outcomes": {"50 to 100 °C": "no growth of Ir, with solid C favoured", "125 to 175 °C": "self-limited growth, with solid C favoured", "200 to 350 °C": "self-limited growth", "375 to 650 °C": "unlimited growth, with solid C favoured"}, "°C": [100, 150, 200, 250, 300, 350, 400], "Ir in a cycle": [0, 1.2, 1.6, 2.8, 3.4, 4.2, 11], "Ir from the precursor alone, with no sink for its carbon": [0, 0.0058, 0, 0, 0.11, 0.95, 7.5], "Ir from the precursor alone, if its residues can form solids, and its carbon graphite, with no barrier": [0, 0.021, 0.37, 4.4, 47, 370, 2200], "C left in broken ligands by its first dose": [7.5, 6.3, 5.0, 8.2, 10, 9.7, 8.7], "at_100_°C_where_the_cycles_give_no_growth": {"left_on_each_nm2": {"N*": 6.8, "CH3C(O)O*": 5.6, "O*": 1.9, "CH3C(C)O*": 0.63}, "most_limiting_step": "CH3C(O)O* → CH2C(O)O* + H*, in the dose and purge of NH3. Its barrier on the bare face is 1.21 eV. Made ten times faster both ways, it raises the growth a few cycles later from 0.0022 to 0.03, the most of 4 tried that pile up no residue. Over the last 20 of 200 more cycles the mean growth is 0.04 with that haste, and 0.0021 without."}}, "optB88-vdW": {"outcomes": {"50 to 150 °C": "no growth of Ir, with solid C favoured", "175 to 200 °C": "self-limited growth, with solid C favoured", "225 to 325 °C": "self-limited growth", "350 to 475 °C": "unlimited growth, with solid C favoured", "500 to 650 °C": "etching"}, "°C": [100, 150, 200, 250, 300, 350, 400], "Ir in a cycle": [0, 0, 1.9, 3.5, 3.7, 4.2, 7.5], "Ir from the precursor alone, with no sink for its carbon": [0, 0.008, 0, 0.0073, 0.21, 1.9, 8.3], "Ir from the precursor alone, if its residues can form solids, and its carbon graphite, with no barrier": [0, 0.12, 2.1, 33, 340, 2400, 12000], "C left in broken ligands by its first dose": [7.3, 6.3, 11, 16, 16, 12, 5.7], "at_150_°C_where_the_cycles_give_no_growth": {"left_on_each_nm2": {"O*": 9.1, "CH3C(O)O*": 6.0, "IrO3*": 0.74, "CH3C(C)O*": 0.29}, "most_limiting_step": "None was confirmed. Making N* + O* → NO* ten times faster both ways raises the growth a few cycles later from -1.4e-05 to 0.0017, the most of 28 tried that pile up no residue, but that gain fades. Over the last 20 of 200 more cycles the mean growth is -1.3e-06 with that haste, and -1.5e-06 without. No other step was followed so long."}}, "RPBE": {"outcomes": {"50 to 250 °C": "etching, with solid C favoured", "275 to 650 °C": "etching"}, "°C": [100, 150, 200, 250, 300, 350, 400], "Ir in a cycle": [-38, -190, -320, -1300, -4600, -14000, -42000], "Ir from the precursor alone, with no sink for its carbon": [0, 0, 0, 0, 0, 0, 0], "Ir from the precursor alone, if its residues can form solids, and its carbon graphite, with no barrier": [0, 0.0072, 0.036, 0.32, 0.53, 0.47, 0.38], "still_changing_in_the_last_cycle": "150 to 200 °C", "C left in broken ligands by its first dose": [0, 0.23, 0.91, 0.76, 0.98, 0.93, 0.73]}, "rev-vdW-DF2, if every adsorbate crowds every other": {"50 to 225 °C": "no growth of Ir, with solid C favoured", "250 to 275 °C": "self-limited growth, with solid C favoured", "300 to 425 °C": "unlimited growth, with solid C favoured", "450 to 650 °C": "etching"}}, "one_simulated_cycle": {"about": "Cycle 4 of rev-vdW-DF2's simulation at 250 °C, on each nm². Only the largest amounts are given.", "doses": [{"dose": "Ir(acac)(CO)2", "gases_given_off_less_taken_up": {"CO(g)": 11, "H2(g)": 5.5, "Ir(acac)(CO)2(g)": -3.4, "HCN(g)": 0.36, "N2(g)": 0.0067}, "left_after_its_purge": {"N*": 5.8, "CH*": 3.9, "CH3C(C)O*": 2.8, "CCO*": 0.15, "CH2C*": 0.14, "CHC*": 0.11}}, {"dose": "O2", "gases_given_off_less_taken_up": {"O2(g)": -20, "CO2(g)": 12, "H2O(g)": 6.3, "N2(g)": 1.9, "NO(g)": 1.4, "H2(g)": 0.039, "HCN(g)": 0.0093}, "left_after_its_purge": {"O*": 11, "CN*": 0.69}}, {"dose": "NH3", "gases_given_off_less_taken_up": {"H2O(g)": 10, "NH3(g)": -7.3, "H2(g)": 0.49, "N2(g)": 0.47, "NO(g)": 0.43, "HCN(g)": 0.37, "O2(g)": 0.025}, "left_after_its_purge": {"N*": 5.9, "CN*": 0.32}}]}, "simulated_window_up_to_400_°C": {"rev-vdW-DF2": "175 to 300 °C", "r²SCAN+rVV10": "200 to 350 °C", "optB88-vdW": "225 to 325 °C", "RPBE": "none", "agreement": "The functionals disagree on whether there is one.", "rev-vdW-DF2, if every adsorbate crowds every other": "none", "rev-vdW-DF2, if the steps whose tops weren't found have no barrier": "175 to 300 °C", "what the precursor's own deposition leaves of each window if its carbon can also become graphite with no barrier": {"rev-vdW-DF2": "175 °C", "r²SCAN+rVV10": "200 °C", "optB88-vdW": "none"}, "caveat": "Within rev-vdW-DF2's window, a long dose of the precursor by itself favours solid C. It might go on decomposing on that solid, which the model can't show, so a real window may end far lower.", "solids_within_a_cycle": "At 250 °C rev-vdW-DF2 favours solid C after Ir(acac)(CO)2, by 1.08 eV an atom; and IrO2 after O2, by 0.46 eV an atom. The model keeps such atoms on top, for another dose to remove, so a real film may be less pure, or that solid.", "self-limited growth, without the window's other conditions": {"rev-vdW-DF2": "150 to 300 °C", "r²SCAN+rVV10": "125 to 350 °C", "optB88-vdW": "175 to 325 °C", "RPBE": "none"}}}